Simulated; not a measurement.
{"formula": "ZnFeAlO4", "space_group": "Imma", "property": "magnetic ground state among collinear orders", "method": {"name": "r²SCAN+U (U = 2.5 eV on Fe)", "program": "dft", "known_error": "On oxides and halides with a U in our tests, it told rightly whether a magnet has a net moment or is an antiferromagnet in 158 of 184, missed measured ordered moments by 0.3 μB on average, and gave an order to 10 of 11 that really have none. Its competing phases and elements may have used one too. Put on one zero, their energies agreed within 0.13 meV per atom in nine of ten, but about one magnetic run in fifty ended in another state."}, "notes": ["The moments are spins alone, and a site's is that within a sphere whose radius is about 0.4 of its atom's shortest bond.", "A label such as O1 counts that element's sites, in the structure's order.", "In our tests on oxides, the gap in r²SCAN with a U missed measured ones by 0.5 eV on average, and was about as often too wide as too narrow."], "caution": "Some of these results are doubtful; see the notes after them.", "values": {"magnetic_order": "antiferromagnetic", "kind_of_order_is_decided_in_this_method": true, "net_moment_μB_per_formula_unit": 0.0, "site_moments_μB": {"Fe": [4.0, -4.0], "O1": [0.19, -0.19], "O2": [0.09, -0.09]}, "list_of_orders": [{"order": "the ground state's order (spins opposed in none of the Fe–Fe pairs at 2.94 Å, all at 5.06 Å and none at 5.79 Å)", "energy_meV_per_magnetic_atom": -12.9}, {"order": "spins opposed in half of the Fe–Fe pairs at 2.94 Å, half at 5.06 Å and all at 5.79 Å", "energy_meV_per_magnetic_atom": -10.0}, {"order": "spins opposed in none of the Fe–Fe pairs at 2.94 Å, half at 5.06 Å and all at 5.79 Å", "energy_meV_per_magnetic_atom": -9.5}, {"order": "spins opposed in all of the Fe–Fe pairs at 2.94 Å, none at 5.06 Å and none at 5.79 Å", "energy_meV_per_magnetic_atom": -8.8}, {"order": "parallel spins", "energy_meV_per_magnetic_atom": 0}]}, "structure": {"cell": {"a": 5.88, "b": 5.791, "c": 8.305}, "sites": [["Zn", "4e", 0, 0.25, 0.6242], ["Fe", "4c", 0.25, 0.25, 0.25], ["Al", "4a", 0, 0, 0], ["O", "8h", 0, 0.0149, 0.2297], ["O", "8i", 0.2182, 0.25, 0.0064]], "relaxed_in": "r²SCAN+U (U = 2.5 eV on Fe)", "starting_structure": "a guess, made by putting other elements into another crystal's structure, and relaxing or resizing it with learned potentials"}, "ground_state": {"method": "r²SCAN+U", "program": "dft", "energy_above_hull_meV_per_atom": 13}, "notes_on_the_results": {"notes": ["By their coarse meshes of k-points, the list's energies can be several meV off.", "Spins are parallel out to 2.94 Å, and opposed in all of the Fe–Fe pairs at 5.06 Å and in none at 5.79 Å. The spins form alternating (001) layers, 4.2 Å apart.", "This is the lowest state found from nine collinear starts. The list's distances and energies, per Fe, are from rougher runs with fewer k-points, on the structure relaxed from parallel spins. With the full k-points, and relaxed only where that promised a gain, this state lies 12.9 meV per Fe below parallel spins. Relaxing this order promised next to no gain, so its structure is the one to which the parallel start relaxed. The list leaves out further states, from −8.0 up."]}}